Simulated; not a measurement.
{"formula": "Y2IrAuC", "space_group": "P4/mmm", "property": "orbital make-up of the electronic states", "method": {"name": "r²SCAN, with Löwdin's projections of the states", "program": "our DFT code", "known_error": "In our tests on 61 crystals, our DFT code and VASP agreed within 0.05 eV on a centre and 1 point on a share nine times in ten, but another choice of orbitals often changes a share by 10 to 60% of itself, and typically moves a centre by 0.1 eV, or by 0.3 for an early metal's d and 0.7 for a metal's p."}, "notes": ["Our DFT code projects the states on free atoms' orbitals, made orthogonal by Löwdin's method, and our own script averages over energy, so counts and shares are approximate.", "A shell's centre is the mean energy of the middle 80% of its filled states, over all its element's atoms, and its marks are the means around their 10% and 90% points. Its count includes its share of the bonds, so a formally empty shell has one too.", "Energies are from the Fermi level, and states are counted down to −12 eV, or −17 for Y 4d and C 2p. A shell may have gaps between its marks, so its centre is a mean and needn't be a level. Weight in a distant band can pull a mark far out, and the centre too.", "Densities of states are of both spins, and are converged to about 5%, except beside narrow peaks and in dips. Those at the Fermi level are averaged over about 0.1 eV, so beside a steep edge they take in its tail.", "The rest of the states lies in shells that aren't named, such as most elements' outer s, or in no orbital, as between the atoms. Most metals' empty p shells aren't projected on, so their neighbours' counts and shares take in part of that weight.", "The d shell of Y is wide enough to take in part of the neighbours' states, so its weight in the filled states and at the Fermi level can be too high.", "These states are calculated without spin–orbit coupling, which would split Au 5d and Ir 5d."], "values": {"filled_shells": {"Y 4d": {"electrons_per_atom": 2.0, "centre_eV": -2.98, "lower_mark_eV": -6.7, "upper_mark_eV": -0.5}, "Ir 5d": {"electrons_per_atom": 7.6, "centre_eV": -3.32, "lower_mark_eV": -5.8, "upper_mark_eV": -1.6}, "Au 5d": {"electrons_per_atom": 9.6, "centre_eV": -4.8, "lower_mark_eV": -5.2, "upper_mark_eV": -3.9}, "C 2p": {"electrons_per_atom": 3.4, "centre_eV": -4.21, "lower_mark_eV": -6.8, "upper_mark_eV": -1.5}}, "states_at_the_fermi_level_per_eV_per_atom": 0.3, "mean_states_per_eV_per_atom_in_ranges_from_the_fermi_level": {"−1.5 to 0 eV": 0.38, "−0.3 to 0 eV": 0.33, "0 to 0.3 eV": 0.25, "0 to 1.5 eV": 0.58}, "shares_at_the_fermi_level_percent": {"Y 4d": 47, "Ir 5d": 16, "C 2p": 6, "Au 5d": 3, "the rest": 28}, "states_at_the_fermi_level_per_eV_per_atom_of_its_element": {"Y 4d": 0.35, "Ir 5d": 0.24, "Au 5d": 0.049, "C 2p": 0.084}}, "structure": {"cell": {"a": 5.007, "c": 3.836}, "sites": [["Y", "2e", 0, 0.5, 0.5], ["Ir", "1a", 0, 0, 0], ["Au", "1c", 0.5, 0.5, 0], ["C", "1b", 0, 0, 0.5]], "relaxed_in": "r²SCAN", "starting_structure": "a calculated one from the Open Quantum Materials Database"}, "ground_state": {"method": "r²SCAN", "program": "our DFT code", "energy_above_hull_meV_per_atom": 0, "magnetic_order": "none"}, "notes_on_the_results": {"notes": ["Within 1.5 eV of the Fermi level the density of states, per eV and atom and averaged over about 0.1 eV, is highest (0.95) at +1.35 eV. Within 1.5 eV of the Fermi level it is lowest (0.24) at +0.15 eV."]}, "run_times": {"this_property": ["Our DFT code, r²SCAN single point with density of states (5 atoms, 441 k-points, 2,873-point k-mesh for the density of states): 22 s on 4 vCPUs (AMD EPYC)."]}}